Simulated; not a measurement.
{"formula": "Li5MnO4", "space_group": "P-1", "property": "band gap", "method": {"name": "HSE06, without phonons or spin–orbit coupling", "program": "dft", "known_error": "In our tests on 44 magnetic insulators of 3d metals, HSE06 missed the measured gap, mostly an edge of absorption, by 0.7 eV on average, and was usually too wide."}, "notes": ["Whether the gap is direct is judged in the zone of the magnetic cell, which is twice as large as the crystal's primitive cell and folds its bands.", "Excitations within a partly filled d shell can absorb light far below this gap.", "The remaining notes are on the crystal's structure and ground state.", "r²SCAN+U can choose the wrong magnetic order, or give one to a crystal that really has none."], "structure": {"cell": {"a": 3.26, "b": 5.099, "c": 5.218, "alpha": 85.23, "beta": 82.85, "gamma": 83.74}, "sites": [["Li", "1a", 0, 0, 0], ["Li", "2i", 0.0091, 0.6247, 0.671], ["Li", "2i", 0.4816, 0.6562, 0.1549], ["Mn", "1f", 0.5, 0, 0.5], ["O", "2i", 0.0627, 0.2335, 0.6731], ["O", "2i", 0.4657, 0.7498, 0.8006]], "relaxed_in": "r²SCAN+U (U = 1.7 eV on Mn)", "starting_structure": "a guess, made by putting other elements into another crystal's structure, and relaxing or resizing it with learned potentials"}, "values": {"band_gap_eV": 4.36, "gap_type": "indirect", "least_direct_gap_eV": 4.47, "sizes_of_the_largest_moments_within_atomic_spheres_μB": {"Mn": 3.31}}, "ground_state": {"method": "r²SCAN+U", "program": "dft", "energy_above_hull_meV_per_atom": 14, "band_gap_eV": 2.94, "magnetic_order": "antiferromagnetic"}, "run_times": {"this_property": ["HSE06 single point with band energies (20 atoms, 48 k-points, bands at 5 k-points, spin-polarised): 52 s on 16 vCPUs (Intel Xeon)."]}}